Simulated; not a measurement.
{"formula": "Zn(AsF6)2", "space_group": "P-1", "property": "Seebeck coefficient against doping and temperature", "of": {"carriers": "electrons"}, "method": {"name": "Boltzmann equation at a constant relaxation time, on r²SCAN's bands with spin–orbit coupling and without rVV10", "program": "The DFT code and BoltzTraP2 26.3.1", "known_error": "In our only tests with gaps over 1 eV in r²SCAN, on three oxides and TiCoSb, whose gaps reach 2.2 eV, it fell short of all 14 measured coefficients, typically by a third."}, "notes": ["BoltzTraP2 interpolated the bands from 220 k-points that symmetry leaves distinct, and misses further points near the edges by about 2 meV.", "Each mass is that of one parabolic band with as many electrons and the same conductivity or Seebeck coefficient.", "The values without an axis are for grains of all orientations side by side. In so low a symmetry the axes are the conductivity's principal ones, which are found anew at each doping and temperature.", "While one sign of carrier conducts, the coefficient depends on how the relaxation time changes with energy, and not on its length. The second set of values has scattering in proportion to the density of states, which in doped crystals missed measurements by more, nearly always falling short, and sometimes had the wrong sign.", "The highest power factor is sought among the dopings of 10¹⁷ to 10²¹ per cm³ that give the coefficient the carriers' own sign, and leave the Fermi level within 0.5 eV of the gap.", "Doping only moves the Fermi level in the static crystal's bands, which is crude at 10²¹ per cm³. Phonon drag and polarons are left out, and whether the crystal can be so doped or so heated isn't calculated.", "The remaining notes are on the crystal's structure and ground state.", "The gap of a halide in r²SCAN+rVV10 is typically 25 to 35% too narrow, by our tests."], "structure": {"cell": {"a": 4.804, "b": 5.192, "c": 8.325, "alpha": 74.56, "beta": 89.83, "gamma": 62.46}, "sites": [["Zn", "1a", 0, 0, 0], ["As", "2i", 0.2598, 0.5072, 0.7388], ["F", "2i", 0.0206, 0.2723, 0.4304], ["F", "2i", 0.0051, 0.7221, 0.8674], ["F", "2i", 0.0758, 0.2701, 0.7987], ["F", "2i", 0.437, 0.7295, 0.7132], ["F", "2i", 0.4753, 0.7338, 0.0648], ["F", "2i", 0.4846, 0.736, 0.3586]], "relaxed_in": "r²SCAN+rVV10", "starting_structure": "a guess, made by putting other elements into another crystal's structure, and relaxing or resizing it with learned potentials"}, "values": {"net_doping_per_cm3": [1e+18, 1e+19, 1e+20, 1e+21], "seebeck_coefficient_microvolt_per_K": {"300 K": [-459, -265, -101, -24], "600 K": [-551, -354, -170, -47], "900 K": [-605, -408, -217, -68]}, "seebeck_coefficient_with_scattering_by_density_of_states_microvolt_per_K": {"300 K": [-408, -217, -66, -18], "600 K": [-497, -301, -122, -30], "900 K": [-549, -352, -164, -44]}, "seebeck_coefficient_by_axis_microvolt_per_K": {"best conducting": {"300 K": [-461, -267, -103, -28], "600 K": [-555, -359, -175, -54], "900 K": [-613, -415, -226, -76]}, "second": {"300 K": [-460, -266, -102, -28], "600 K": [-555, -358, -174, -53], "900 K": [-612, -414, -224, -75]}, "third": {"300 K": [-456, -262, -95, 5], "600 K": [-539, -342, -154, 0], "900 K": [-580, -382, -188, -11]}}, "conductivity_over_relaxation_time_1e18_per_ohm_m_s": {"300 K": [0.036, 0.36, 3.5, 26], "600 K": [0.034, 0.34, 3.3, 25], "900 K": [0.032, 0.32, 3.1, 25]}, "conductivity_over_relaxation_time_by_axis_1e18_per_ohm_m_s": {"best conducting": {"300 K": [0.044, 0.43, 4.2, 37], "600 K": [0.042, 0.42, 4.1, 36], "900 K": [0.041, 0.41, 4.0, 35]}, "second": {"300 K": [0.037, 0.37, 3.6, 31], "600 K": [0.036, 0.36, 3.5, 30], "900 K": [0.035, 0.34, 3.4, 30]}, "third": {"300 K": [0.028, 0.27, 2.5, 9.6], "600 K": [0.025, 0.25, 2.3, 9.3], "900 K": [0.021, 0.21, 2.0, 8.7]}}, "fermi_level_above_the_conduction_band_bottom_eV": {"300 K": [-0.07, -0.01, 0.09, 0.39], "600 K": [-0.2, -0.08, 0.07, 0.39], "900 K": [-0.35, -0.17, 0.03, 0.38]}, "conductivity_mass_in_electron_masses": {"300 K": [0.78, 0.78, 0.81, 1.1], "600 K": [0.82, 0.82, 0.85, 1.1], "900 K": [0.88, 0.88, 0.9, 1.1]}, "seebeck_mass_in_electron_masses": {"300 K": [0.77, 0.77, 0.78, 0.8], "600 K": [0.78, 0.78, 0.79, 0.79], "900 K": [0.79, 0.79, 0.8, 0.78]}, "highest_power_factor_over_relaxation_time_1e10_W_per_m_K2_s": {"300 K": 3.6, "600 K": 9.8, "900 K": 17}, "doping_at_that_power_factor_per_cm3": {"300 K": 6e+19, "600 K": 2e+20, "900 K": 3e+20}, "seebeck_coefficient_at_that_power_factor_microvolt_per_K": {"300 K": -130, "600 K": -136, "900 K": -147}, "gap_of_these_bands_eV": 5.38}, "ground_state": {"method": "r²SCAN+rVV10", "program": "dft", "energy_above_hull_meV_per_atom": 0, "magnetic_order": "none"}, "notes_on_the_results": {"notes": ["The bands have a gap of 5.38 eV, against a gap of 5.38 eV without spin–orbit coupling.", "Within 0.3 eV of their bottom, the conduction bands have minima at Γ (one valley)."]}, "run_times": {"this_property": ["r²SCAN single point (15 atoms, 60 k-points): 11 s on 4 vCPUs (AMD EPYC).", "r²SCAN single point (15 atoms, 224 k-points): 12 s on 16 vCPUs (AMD EPYC).", "r²SCAN single point with band energies, 2 runs (15 atoms, 60 k-points): 5 s (bands at 51 k-points) and 9 s (bands at 192 k-points) on 16 vCPUs (AMD EPYC).", "r²SCAN single point with band energies (15 atoms, 60 k-points, bands at 15 k-points): 10 s on 4 vCPUs (AMD EPYC).", "r²SCAN+SOC single point with band energies, 3 runs (15 atoms, 60 k-points): from 8 s (bands at 20 k-points) to 29 s (bands at 114 k-points) on 16 vCPUs, summing to 54 s.", "BoltzTraP2, band interpolation and Boltzmann transport (15 atoms, 17 bands, 220 irreducible k-points): 14 s on 4 vCPUs (AMD EPYC).", "BoltzTraP2, band interpolation and search for valleys (15 atoms, 17 bands, 220 irreducible k-points): 6 s on 4 vCPUs (AMD EPYC).", "Together these used 24 vCPU-minutes."]}}